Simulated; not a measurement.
{"series": "Responses to fields and strains: GaN with 8 Mg on cation sites and 8 Si on cation sites, in a cell of 48 formula units, as a film", "what_changes": "the strain", "about": "These values are gathered from the members' own records, and the series may have further members that aren't given here. A pair of members is compared in the methods that have both. The methods disagree on it if two put it in opposite orders, each by more than any stated margin, and it's otherwise too close to tell if one is within that margin. Signs are counted likewise. A percentage is null where the mean size is within the margin. Agreement between methods doesn't show that they're right.", "quantities": [{"quantity": "the wurtzite phase's static permittivity along c", "methods_and_checks": ["DFT, for one domain at 0 K, from structures that the learned potential PET-MAD proposed. Each functional has its own relaxations. Against measurements, the static permittivity of stress-free cells in r²SCAN+rVV10 had errors of +0 to +1% (2 values) in GaN."], "members": [{"member": "-2%", "r²SCAN+rVV10": 10.24, "r²SCAN": 10.34, "PBEsol": 10.89, "LDA": 10.46}, {"member": "0%", "r²SCAN+rVV10": 10.46, "r²SCAN": 10.56, "PBEsol": 11.14, "LDA": 10.71}, {"member": "2%", "r²SCAN+rVV10": 10.72, "r²SCAN": 10.79, "PBEsol": 11.45, "LDA": 11.0}], "agreement": {"margin": 0.05, "all methods": {"on_each_member's_sign": {"agree": 3, "disagree": 0}, "on_each_pair's_order": {"agree": 3, "disagree": 0}}, "r²SCAN against r²SCAN+rVV10": {"on_each_member's_sign": {"agree": 3, "disagree": 0}, "on_each_pair's_order": {"agree": 3, "disagree": 0}, "mean_difference": 0.09, "mean_absolute_difference_as_percent_of_the_mean_size": 0.9, "mean_absolute_difference_in_changes_between_members_as_percent_of_their_mean_size": 6.3}, "PBEsol against r²SCAN+rVV10": {"on_each_member's_sign": {"agree": 3, "disagree": 0}, "on_each_pair's_order": {"agree": 3, "disagree": 0}, "mean_difference": 0.687, "mean_absolute_difference_as_percent_of_the_mean_size": 6.6, "mean_absolute_difference_in_changes_between_members_as_percent_of_their_mean_size": 16.7}, "LDA against r²SCAN+rVV10": {"on_each_member's_sign": {"agree": 3, "disagree": 0}, "on_each_pair's_order": {"agree": 3, "disagree": 0}, "mean_difference": 0.25, "mean_absolute_difference_as_percent_of_the_mean_size": 2.4, "mean_absolute_difference_in_changes_between_members_as_percent_of_their_mean_size": 12.5}}}, {"quantity": "the wurtzite phase's e33, in C/m²", "methods_and_checks": ["DFT, for one domain at 0 K, from structures that the learned potential PET-MAD proposed. Each functional has its own relaxations. This quantity wasn't checked against measurements in GaN."], "members": [{"member": "-2%", "r²SCAN+rVV10": 0.64, "r²SCAN": 0.57, "PBEsol": 0.63, "LDA": 0.7}, {"member": "0%", "r²SCAN+rVV10": 0.92, "r²SCAN": 0.85, "PBEsol": 0.9, "LDA": 0.97}, {"member": "2%", "r²SCAN+rVV10": 1.23, "r²SCAN": 1.16, "PBEsol": 1.21, "LDA": 1.28}], "agreement": {"margin": 0.015, "all methods": {"on_each_member's_sign": {"agree": 3, "disagree": 0}, "on_each_pair's_order": {"agree": 3, "disagree": 0}}, "r²SCAN against r²SCAN+rVV10": {"on_each_member's_sign": {"agree": 3, "disagree": 0}, "on_each_pair's_order": {"agree": 3, "disagree": 0}, "mean_difference": -0.07, "mean_absolute_difference_as_percent_of_the_mean_size": 7.5, "mean_absolute_difference_in_changes_between_members_as_percent_of_their_mean_size": 0.0}, "PBEsol against r²SCAN+rVV10": {"on_each_member's_sign": {"agree": 3, "disagree": 0}, "on_each_pair's_order": {"agree": 3, "disagree": 0}, "mean_difference": -0.0167, "mean_absolute_difference_as_percent_of_the_mean_size": 1.8, "mean_absolute_difference_in_changes_between_members_as_percent_of_their_mean_size": 1.7}, "LDA against r²SCAN+rVV10": {"on_each_member's_sign": {"agree": 3, "disagree": 0}, "on_each_pair's_order": {"agree": 3, "disagree": 0}, "mean_difference": 0.0533, "mean_absolute_difference_as_percent_of_the_mean_size": 5.7, "mean_absolute_difference_in_changes_between_members_as_percent_of_their_mean_size": 1.7}}}, {"quantity": "the wurtzite phase's d33 with its plane clamped, in pm/V", "methods_and_checks": ["DFT, for one domain at 0 K, from structures that the learned potential PET-MAD proposed. Each functional has its own relaxations. This quantity wasn't checked against measurements in GaN."], "members": [{"member": "-2%", "r²SCAN+rVV10": 1.58, "r²SCAN": 1.43, "PBEsol": 1.65, "LDA": 1.73}, {"member": "0%", "r²SCAN+rVV10": 2.55, "r²SCAN": 2.39, "PBEsol": 2.67, "LDA": 2.69}, {"member": "2%", "r²SCAN+rVV10": 3.84, "r²SCAN": 3.66, "PBEsol": 4.05, "LDA": 4.01}], "agreement": {"margin": 0.05, "all methods": {"on_each_member's_sign": {"agree": 3, "disagree": 0}, "on_each_pair's_order": {"agree": 3, "disagree": 0}}, "r²SCAN against r²SCAN+rVV10": {"on_each_member's_sign": {"agree": 3, "disagree": 0}, "on_each_pair's_order": {"agree": 3, "disagree": 0}, "mean_difference": -0.163, "mean_absolute_difference_as_percent_of_the_mean_size": 6.1, "mean_absolute_difference_in_changes_between_members_as_percent_of_their_mean_size": 1.3}, "PBEsol against r²SCAN+rVV10": {"on_each_member's_sign": {"agree": 3, "disagree": 0}, "on_each_pair's_order": {"agree": 3, "disagree": 0}, "mean_difference": 0.133, "mean_absolute_difference_as_percent_of_the_mean_size": 5.0, "mean_absolute_difference_in_changes_between_members_as_percent_of_their_mean_size": 6.2}, "LDA against r²SCAN+rVV10": {"on_each_member's_sign": {"agree": 3, "disagree": 0}, "on_each_pair's_order": {"agree": 3, "disagree": 0}, "mean_difference": 0.153, "mean_absolute_difference_as_percent_of_the_mean_size": 5.8, "mean_absolute_difference_in_changes_between_members_as_percent_of_their_mean_size": 1.3}}}, {"quantity": "the wurtzite phase's thickness coupling kt², in %", "methods_and_checks": ["DFT, for one domain at 0 K, from structures that the learned potential PET-MAD proposed. Each functional has its own relaxations. This quantity wasn't checked against measurements in GaN."], "members": [{"member": "-2%", "r²SCAN+rVV10": 1.1, "r²SCAN": 0.9, "PBEsol": 1.1, "LDA": 1.3}, {"member": "0%", "r²SCAN+rVV10": 2.5, "r²SCAN": 2.1, "PBEsol": 2.4, "LDA": 2.7}, {"member": "2%", "r²SCAN+rVV10": 4.7, "r²SCAN": 4.3, "PBEsol": 4.6, "LDA": 5.0}], "agreement": {"margin": 0.15, "all methods": {"on_each_member's_sign": {"agree": 3, "disagree": 0}, "on_each_pair's_order": {"agree": 3, "disagree": 0}}, "r²SCAN against r²SCAN+rVV10": {"on_each_member's_sign": {"agree": 3, "disagree": 0}, "on_each_pair's_order": {"agree": 3, "disagree": 0}, "mean_difference": -0.333, "mean_absolute_difference_as_percent_of_the_mean_size": 12.0, "mean_absolute_difference_in_changes_between_members_as_percent_of_their_mean_size": 5.6}, "PBEsol against r²SCAN+rVV10": {"on_each_member's_sign": {"agree": 3, "disagree": 0}, "on_each_pair's_order": {"agree": 3, "disagree": 0}, "mean_difference": -0.0667, "mean_absolute_difference_as_percent_of_the_mean_size": 2.4, "mean_absolute_difference_in_changes_between_members_as_percent_of_their_mean_size": 2.8}, "LDA against r²SCAN+rVV10": {"on_each_member's_sign": {"agree": 3, "disagree": 0}, "on_each_pair's_order": {"agree": 3, "disagree": 0}, "mean_difference": 0.233, "mean_absolute_difference_as_percent_of_the_mean_size": 8.4, "mean_absolute_difference_in_changes_between_members_as_percent_of_their_mean_size": 2.8}}}, {"quantity": "the wurtzite phase's C33, in GPa", "methods_and_checks": ["DFT, for one domain at 0 K, from structures that the learned potential PET-MAD proposed. Each functional has its own relaxations. Against measurements, the stiffness of stress-free cells in r²SCAN+rVV10 had errors of −2 to +5% (5 values) in GaN."], "members": [{"member": "-2%", "r²SCAN+rVV10": 404.0, "r²SCAN": 398.0, "PBEsol": 380.0, "LDA": 406.0}, {"member": "0%", "r²SCAN+rVV10": 360.0, "r²SCAN": 356.0, "PBEsol": 339.0, "LDA": 362.0}, {"member": "2%", "r²SCAN+rVV10": 319.0, "r²SCAN": 317.0, "PBEsol": 300.0, "LDA": 320.0}], "agreement": {"margin": 1.5, "all methods": {"on_each_member's_sign": {"agree": 3, "disagree": 0}, "on_each_pair's_order": {"agree": 3, "disagree": 0}}, "r²SCAN against r²SCAN+rVV10": {"on_each_member's_sign": {"agree": 3, "disagree": 0}, "on_each_pair's_order": {"agree": 3, "disagree": 0}, "mean_difference": -4.0, "mean_absolute_difference_as_percent_of_the_mean_size": 1.1, "mean_absolute_difference_in_changes_between_members_as_percent_of_their_mean_size": 4.7}, "PBEsol against r²SCAN+rVV10": {"on_each_member's_sign": {"agree": 3, "disagree": 0}, "on_each_pair's_order": {"agree": 3, "disagree": 0}, "mean_difference": -21.3, "mean_absolute_difference_as_percent_of_the_mean_size": 5.9, "mean_absolute_difference_in_changes_between_members_as_percent_of_their_mean_size": 5.9}, "LDA against r²SCAN+rVV10": {"on_each_member's_sign": {"agree": 3, "disagree": 0}, "on_each_pair's_order": {"agree": 3, "disagree": 0}, "mean_difference": 1.67, "mean_absolute_difference_as_percent_of_the_mean_size": 0.5, "mean_absolute_difference_in_changes_between_members_as_percent_of_their_mean_size": 1.2}}}]}